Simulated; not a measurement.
{"formula": "Y2Ni2Al3", "space_group": "C2/m", "property": "magnetic moments under pressure", "method": {"name": "r²SCAN, from cells of slightly less and more volume with the shape and atoms relaxed, at 0 K", "program": "dft", "known_error": "In our tests of r²SCAN on three strongly magnetic metals, the net moment's fall with pressure was within 12% of the measured one in two of them, but three times too small in YFe₂, and in 29 crystals whose d ln m/d ln V was 1 or more, another meta-GGA found no magnetic order in half, and typically differed by a factor of two in the rest."}, "caution": "Some of these results are doubtful; see the notes after them.", "structure": {"cell": {"a": 10.239, "b": 4.027, "c": 6.876, "beta": 117.53}, "sites": [["Y", "4i", 0.3605, 0, 0.2228], ["Ni", "4i", 0.3672, 0, 0.7933], ["Al", "2a", 0, 0, 0], ["Al", "4i", 0.1461, 0, 0.4388]], "relaxed_in": "r²SCAN", "starting_structure": "a calculated one from the Alexandria database"}, "values": {"log_moment_slope_with_log_volume": null, "hydrostatic_bulk_modulus_GPa": 95.9}, "ground_state": {"method": "r²SCAN", "program": "dft", "energy_above_hull_meV_per_atom": 34, "magnetic_order": "ferromagnetic", "kind_of_order_is_decided_in_this_method": false}, "notes_on_the_results": {"notes": ["With 2% less and more volume (steps of 0.02 in ln V), and the shape and atoms relaxed, in the same magnetic order, the pressure changes by +1.99 and −1.85 GPa, which is a bulk modulus of 95.9 GPa. Each 1% of volume changes a by 0.46%, b by 0.20% and c by 0.40%, and the angles too.", "The integral of the spin density's size, which is 0.11 μB per atom, changes by −11.47% when squeezed and by +6.48% when stretched. Those make no single slope, as where the spin state changes. The squeezed side alone gives a d ln m/d ln V of 5.74 and the stretched side 3.24, and neither counts as a result.", "The remaining notes are on the crystal's structure and ground state.", "The magnetic order is undecided, since the lowest states are too close to rank with confidence. DFT often gives a metal weak moments that the real one lacks, so this one's may not be real."]}, "run_times": {"this_property": ["r²SCAN relaxation in a fixed cell, 7 runs (7 atoms, 720 k-points, spin-polarised): from 26 s (3 steps) to 85 s (4 steps) on 16 vCPUs, summing to 5.6 min."]}}